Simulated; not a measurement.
{"formula": "La2MgTcO6", "space_group": "C2/m", "property": "magnetic ground state among collinear orders", "method": {"name": "r²SCAN", "program": "dft", "known_error": "On insulators without a U in our tests, it told rightly whether a magnet has a net moment or is an antiferromagnet in 124 of 135, missed measured ordered moments by 0.4 μB on average, and gave an order to 9 of 22 that really have none. Its competing phases and elements may have used any of our builds. Put on one zero, their energies agreed within 0.13 meV per atom in nine of ten, but about one magnetic run in fifty ended in another state."}, "notes": ["The moments are spins alone, and a site's is that within a sphere whose radius is about 0.4 of its atom's shortest bond. That holds only a third to three quarters of a 4d or 5d ion's spin.", "A label such as O1 counts that element's sites, in the structure's order."], "caution": "Some of these results are doubtful; see the notes after them.", "values": {"magnetic_order": "antiferromagnetic", "kind_of_order_is_decided_in_this_method": true, "net_moment_μB_per_formula_unit": 0.0, "site_moments_μB": {"Tc": [1.65, -1.65], "O1": [0.07, -0.07], "O2": [0.07, -0.07]}, "list_of_orders": [{"order": "the ground state's order (spins opposed in all of the Tc–Tc pairs at 5.57 Å, half at 5.61 Å and all at 5.65 Å)", "energy_meV_per_magnetic_atom": -17.0}, {"order": "spins opposed in all of the Tc–Tc pairs at 5.57 Å, half at 5.61 Å and none at 5.65 Å", "energy_meV_per_magnetic_atom": -13.3}, {"order": "spins opposed in none of the Tc–Tc pairs at 5.57 Å, half at 5.61 Å and all at 5.65 Å", "energy_meV_per_magnetic_atom": -10.1}, {"order": "spins opposed in none of the Tc–Tc pairs at 5.57 Å, all at 5.61 Å and none at 5.65 Å", "energy_meV_per_magnetic_atom": -9.6}, {"order": "parallel spins", "energy_meV_per_magnetic_atom": 0}]}, "structure": {"cell": {"a": 9.731, "b": 5.573, "c": 5.647, "beta": 125.47}, "sites": [["La", "4i", 0.2503, 0, 0.7611], ["Mg", "2a", 0, 0, 0], ["Tc", "2d", 0, 0.5, 0.5], ["O", "4i", 0.254, 0, 0.3442], ["O", "8j", 0.0506, 0.2518, 0.7979]], "relaxed_in": "r²SCAN", "starting_structure": "a calculated one from the Open Quantum Materials Database"}, "ground_state": {"method": "r²SCAN", "program": "dft", "energy_above_hull_meV_per_atom": 9}, "notes_on_the_results": {"notes": ["By their coarse meshes of k-points, the list's energies can be several meV off.", "The crystal lies 9 meV per atom above another structure of this formula, one from our own calculations in space group P2_1/c.", "Spins are opposed in all of the Tc–Tc pairs at 5.57 Å and in half at 5.61 Å. The spins form alternating (1 1 −1) layers, 4.0 Å apart.", "This is the lowest state found from seven collinear starts. The list's distances and energies, per Tc, are from rougher runs with fewer k-points, on the structure relaxed from parallel spins. With the full k-points, and relaxed only where that promised a gain, this state lies 16.9 meV per Tc below parallel spins. Relaxing this order promised next to no gain, so its structure is the one to which the parallel start relaxed. The list leaves out the state without moments, which lies at +1439.", "Without a U, the gap in r²SCAN of a compound with moments on an open d shell can be several times too narrow."]}}